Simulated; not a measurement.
{"formula": "CsYMgS3", "space_group": "Cmcm", "property": "band gap", "method": {"name": "HSE06, without phonons or spin–orbit coupling, but for the values that name the coupling", "program": "dft", "known_error": "In our tests on 150 semiconductors to which it gave 1 to 4 eV, HSE06 missed the measured gap by 0.3 eV on average, and was up to about 1 eV too narrow in ionic ones."}, "notes": ["Coordinates of k are in the reciprocal axes of the conventional cell."], "structure": {"cell": {"a": 4.087, "b": 15.264, "c": 10.752}, "sites": [["Cs", "4c", 0, 0.2635, 0.25], ["Y", "4a", 0, 0, 0], ["Mg", "4c", 0, 0.542, 0.25], ["S", "4c", 0, 0.9521, 0.25], ["S", "8f", 0, 0.3844, 0.5535]], "relaxed_in": "r²SCAN+rVV10", "starting_structure": "a calculated one from the Open Quantum Materials Database"}, "values": {"band_gap_eV": 3.89, "gap_type": "indirect", "valence_top_at": "Γ", "conduction_bottom_at": "zone-boundary point k = (0, 1, 0)", "least_direct_gap_eV": 3.95, "least_direct_gap_at": "zone-boundary point k = (0, 1, 0)", "band_gap_with_spin_orbit_eV": 3.87}, "ground_state": {"method": "r²SCAN+rVV10", "program": "dft", "energy_above_hull_meV_per_atom": 40, "band_gap_eV": 3.25, "magnetic_order": "none"}, "notes_on_the_results": {"notes": ["The gap with spin–orbit coupling is HSE06's, less the 0.02 eV that the coupling takes from the gap in r²SCAN on this structure."]}, "run_times": {"this_property": ["HSE06 single point with band energies (12 atoms, 20 k-points, bands at 4 k-points): 8 s on 16 vCPUs (AMD EPYC).", "r²SCAN single point, 2 runs (12 atoms): 15 s (48 k-points) and 21 s (120 k-points) on 4 vCPUs (Intel Xeon).", "r²SCAN single point with band energies (12 atoms, 48 k-points, bands at 52 k-points): 6 s on 16 vCPUs (Intel Xeon).", "r²SCAN single point with band energies (12 atoms, 48 k-points, bands at 19 k-points): 15 s on 4 vCPUs (Intel Xeon).", "r²SCAN+SOC single point with band energies (12 atoms, 48 k-points, with a search for the band edges over many further k-points): 11 s on 16 vCPUs (Intel Xeon).", "Together these used 10 vCPU-minutes.", "Of these, the runs added for a study of the band edges with spin–orbit coupling (methods run: r²SCAN, r²SCAN+SOC) used 7.9 vCPU-minutes.", "A calculation may also rest on runs that weren't added for it."]}}